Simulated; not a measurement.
{"material": "rutile TiO₂ with 2 Al for Ti and 1 O vacancy in 8 formula units, in the lowest arrangement found, as a (101) film strained 50% of the way to the lattice of SnO₂", "wanted": "its permittivity, soft modes and gap, as a capacitor's dielectric", "series": ["rutile TiO₂ with n times 2 Al for Ti and 1 O vacancy, in the lowest arrangement found, as a (101) film strained 50% of the way to the lattice of SnO₂: the share changes", "rutile TiO₂ with 2 Al for Ti and 1 O vacancy in 8 formula units, in the lowest arrangement found, as a (hkl) film strained 50% of the way to the lattice of SnO₂: the film's plane changes", "rutile TiO₂ with 2 Al for Ti and 1 O vacancy in 8 formula units, in the lowest arrangement found, as a (101) film strained 50% of the way to the lattice of an electrode: the electrode changes", "rutile TiO₂ with 2 Al for Ti and 1 O vacancy in 8 formula units, in the lowest arrangement found, as a (101) film strained towards the lattice of SnO₂: the share of the misfit changes"], "method": "Plane-wave PAW DFT in VASP 6.6.1 (a patched build, r10), at 0 K and without spin, in a neutral periodic cell, Ti₆Al₂O₁₅. It has a cutoff of 600 eV, mostly the GW potentials, a correction for Pulay stress, and 16 k-points, moved a quarter of a step off Γ. The learned potential PET-MAD relaxed all 16 distinct arrangements of the added and missing atoms, and the film keeps the stress-free cell's. It then searched for distortions from 33 shaken starts, and PBEsol relaxed its lowest minimum. The arrangements had two searches, of which the second and longer favoured symmetric ones, and replaced the first only if PBEsol put it 3 meV per formula unit lower. As the cell repeats, its added Al atoms form endless sheets of sites under 4.7 Å apart. Each functional relaxed the atoms and the lattice itself, and went on downhill wherever a vibration at Γ was unstable, alone or with a strain, whose stiffness was taken from the learned potential. So only distortions with this cell's period were tried. The film is a bulk cell with no surfaces, which can stretch and shear out of its plane. Its strain is counted from the stress-free cell's lattice in the same functional, with the shear that its dopants' order gives it, and is positive in tension. The electrode gives only its lattice, which is relaxed in that functional without spin. The misfit is between the two crystals' lattices, each averaged to its ideal phase's symmetry. Force constants are by central differences: along all 66 directions in PBEsol, and along the soft and polar ones (10 in r²SCAN+rVV10 and 13 in the LDA) in the others, with PBEsol's between the rest. Optical permittivities and Born charges are by perturbation theory, which VASP doesn't have for meta-GGAs. So each permittivity that is labelled r²SCAN+rVV10 has that functional's structure and forces, but PBEsol's optical part and Born charges on that structure. For fields of 1 MV/cm, the atoms are relaxed at fixed strain under the field's forces on their zero-field Born charges, with the symmetry that the field leaves. Gaps are on a finer mesh through Γ. A hybrid's is for the r²SCAN+rVV10 structure, as PBEsol's gap there plus the hybrid's change from it on a coarse mesh. The dielectric-dependent hybrid is PBE0 with its share of exact exchange set to 1 over PBEsol's mean optical permittivity there.", "definitions": "Permittivities are relative and at fixed strain, for one domain with classical ions at 0 K, and have no part from moving walls, hopping defects or carriers. a, b and c are the conventional axes of the ideal rutile structure, as this cell deforms them. Where it shears them, values along a, b and c are along the three perpendicular directions that lie nearest to them. A mean is a third of the trace. A numerical range is for every force constant being 0.1 eV/Å² stiffer or softer, and a permittivity is given as over a value where a direction that carries a dipole is too flat to resolve. The permittivity between two fields is the change in electric displacement over the change in field, each applied to the relaxed cell. An axis's soft mode is the lowest transverse vibration that gives at least a tenth of the ions' permittivity along it, or else the one that gives most. Where several give about a tenth, a slight change in the forces can change which that is. Even with no strain, a film's plane can split equal vibrations, and so their share. A negative frequency is an imaginary one. A polar distortion is one that allows a polarisation which the ions on their ideal sites wouldn't, and may be only a dopant's off-centring. Shifts are from the nearest ideal sites, less the anions' mean shift. Their polarisation has no part from the electrons, and includes that of the atoms that move around a dopant or vacancy, which isn't ferroelectricity. Space groups hold within 0.012 Å, and coordinations are Hoppe's effective ones. A cell's framework is the bonds of the cations on Ti's sites, up to 1.3 times each one's mean length. The cell counts as its phase while it keeps most of the ideal framework's bonds, gains few others, and keeps roughly its shape, so it may be tilted, distorted, or rebuilt around a dopant.", "known_errors": ["Against measurements, where the first method is judged by marks that were set beforehand. In these checks alone, a cell with any polar distortion counts as having a 1/ε of 0, since none of the measured crystals is ferroelectric.", "1/ε of rutile, anatase, SnO₂ and GeO₂ at room temperature, in r²SCAN+rVV10, PBEsol and the LDA: 7 values are off by a mean 27%, 31% and 21%, or with signs −23%, −31% and −19% (mark 20%). That misses.", "1/ε of rutile, titanates and BaZrO₃ under 50 K, in r²SCAN+rVV10, PBEsol and the LDA: 6 values are off by a mean 32%, 49% and 31%, or with signs −27%, −49% and −2.7% (mark 20%). That misses.", "1/ε between undoped oxides or their axes, in r²SCAN+rVV10, PBEsol and the LDA: 20 changes are off by 23%, 24% and 26% of their mean size (mark 50%); the sign is right in 20, 20 and 20 of 20 (mark 80%). That passes. Scored again afterwards, with each polar cell's own permittivity: 20 changes are off by 24%, 26% and 26% of their mean size; the sign is right in 20, 19 and 20 of 20.", "1/ε with doping or alloying, in rutile, perovskites and MgO, where Al in rutile has only a sign, in r²SCAN+rVV10, PBEsol and the LDA: 7 changes are off by 132%, 122% and 136% of their mean size (mark 50%); the sign is right in 8, 5 and 7 of 10 (mark 80%). That misses. Scored again afterwards, with each polar cell's own permittivity: 7 changes are off by 62%, 72% and 63% of their mean size; the sign is right in 8, 6 and 7 of 10.", "Anatase's soft mode under strain, with no measurement on strained rutile, in r²SCAN+rVV10, PBEsol and the LDA: 3 changes are off by 113%, 121% and 62% of their mean size (mark 50%); the sign is right in 3, 3 and 3 of 3 (mark 100%). That misses.", "SrTiO₃'s permittivity between ±1 MV/cm at room temperature, from a fit that is probably extrapolated, and which of two directions in rutile a field lowers more, in r²SCAN+rVV10, PBEsol and the LDA: 1 value is off by 39%, 54% and 17%, or with signs 39%, 54% and 17% (mark 30%); the sign is right in 1, 1 and 1 of 1 (mark 100%). That misses.", "Undoped oxides' soft modes at room temperature, in r²SCAN+rVV10, PBEsol and the LDA: 11 values are off by a mean 17%, 27% and 15%, or with signs −14%, −27% and −9% (mark 15%). That misses.", "Lattice constants from rutile to RuO₂, IrO₂ and SnO₂, in r²SCAN+rVV10, PBEsol and the LDA: 6 changes are off by 10%, 17% and 16% of their mean size (mark 20%); the sign is right in 6, 6 and 6 of 6 (mark 100%). That passes.", "Undoped oxides' lattice constants at room temperature, in r²SCAN+rVV10, PBEsol and the LDA: 12 values are off by a mean 0.2%, 0.3% and 1.2%, or with signs −0.2%, −0.3% and −1.2% (mark 0.5%). That passes.", "Undoped oxides' optical permittivity, which for the first method is PBEsol's on its structure, in r²SCAN+rVV10, PBEsol and the LDA: 7 values are off by a mean 15%, 16% and 15%, or with signs 15%, 16% and 15% (mark 10%). That misses.", "Undoped oxides' gaps, mostly optical ones, in HSE06, the dielectric-dependent hybrid, r²SCAN+rVV10, PBEsol and the LDA: 18 values are off by a mean 8%, 6%, 29%, 42% and 40%, or with signs −2.6%, 3.0%, −29%, −42% and −40% (mark 10%); 11 changes are off by 38%, 20%, 38%, 48% and 43% of their mean size (mark 50%); the sign is right in 10, 11, 10, 9 and 10 of 11 (mark 80%). That passes.", "Undoped rutile TiO₂ is much too soft here. Its permittivity in r²SCAN+rVV10 is about 270 along a and 440 along c, against a measured 90 and 167 at room temperature, and 115 and 251 at 4 K (Samara and Peercy). So it probably turns polar too readily with strain or dopants. In PBEsol even the stress-free crystal distorts, by its vibration at (½, ½, ¼), which the real one doesn't.", "A ferroelectric cell's permittivity is that of one frozen domain. So a dopant or strain that makes it more polar can lower it here, and yet raise it at room temperature, by bringing the Curie point nearer. No such permittivity has a check against measurements.", "A finer k-mesh moved a soft mode's force constant by up to 0.1 eV/Å² in rutile, anatase and SrTiO₃, which is about 3% of a permittivity of 100, and 30% of one of 1,000. Equivalent axes can differ by as much. Four cases were repeated whole on finer meshes, which moved their gaps by under 1%.", "In the first 63 repeats in Quantum ESPRESSO, with other potentials, PBEsol's 1/ε differed by a median 3%. Soft crystals differed more: KTaO₃'s permittivity was about 330 here and 2,500 there, and BaO's 109 and 75.", "A doped cell is one arrangement, and not an average over them. So the arrangement, and the cell's shape, can decide the sign of a change, and of a trend with the share.", "The learned potential slightly favours polar forms. Of the first 135 cells that were searched again from another seed, two ended lower, by 1 and 4 meV per formula unit. "], "doubts": ["Some of these results are doubtful; see the notes after them."], "static_permittivity_normal_to_the_film": {"r²SCAN+rVV10": 65.8, "PBEsol": 77.7, "LDA": 65.9}, "static_permittivity_along_a_b_c": {"r²SCAN+rVV10": [28.1, 29.2, 86.6], "PBEsol": [28.8, 30.6, 104], "LDA": [28.6, 29.5, 88.3]}, "mean_static_permittivity": {"r²SCAN+rVV10": 47.9, "PBEsol": 54.6, "LDA": 48.8}, "principal_static_permittivities": {"r²SCAN+rVV10": [22.7, 32.7, 88.4], "PBEsol": [21.7, 35.0, 107], "LDA": [24.6, 31.7, 90.1]}, "optical_permittivity_along_a_b_c": {"PBEsol on the r²SCAN+rVV10 structure": [5.34, 5.37, 6.44], "PBEsol": [5.27, 5.3, 6.38], "LDA": [5.41, 5.44, 6.49]}, "normal to the film": {"static_permittivity's_numerical_range": {"r²SCAN+rVV10": [63.8, 68.0], "PBEsol": [74.7, 81.1], "LDA": [64.0, 68.0]}, "permittivity_between_fields_of_±1_MV_per_cm": {"r²SCAN+rVV10": 64.8, "PBEsol": 75.5, "LDA": 64.6}, "polarisation_gained_in_each_field_uC_per_cm2": {"r²SCAN+rVV10": [5.49, 5.81], "PBEsol": [6.2, 7.0], "LDA": [5.53, 5.74]}, "energy_stored_in_each_field_J_per_cm3": {"r²SCAN+rVV10": [2.69, 2.89], "PBEsol": [2.99, 3.47], "LDA": [2.71, 2.86]}}, "soft_mode_along_a_b_c_per_cm": {"r²SCAN+rVV10": [242, 263, 126], "PBEsol": [230, 252, 117], "LDA": [244, 244, 127]}, "its_share_of_the_ions'_permittivity": {"r²SCAN+rVV10": [0.18, 0.15, 0.65], "PBEsol": [0.12, 0.16, 0.7], "LDA": [0.11, 0.12, 0.6]}, "the_cell's_lowest_and_highest_optical_vibration_per_cm": {"PBEsol": [79, 834]}, "gap_eV": {"r²SCAN+rVV10": 2.54, "PBEsol": 2.17, "LDA": 2.11, "HSE06": 3.77, "dielectric-dependent hybrid": 3.8}, "dielectric-dependent_hybrid's_share_of_exact_exchange": 0.175, "space_group": {"r²SCAN+rVV10": "P1, whose arrangement is itself polar", "PBEsol": "P1, whose arrangement is itself polar", "LDA": "P1, whose arrangement is itself polar"}, "a_b_c_A": {"r²SCAN+rVV10": [4.618, 4.641, 2.937], "PBEsol": [4.64, 4.659, 2.929], "LDA": [4.589, 4.615, 2.909]}, "angles_deg": {"r²SCAN+rVV10": [89.3, 91.8, 88.1], "PBEsol": [89.3, 91.9, 87.9], "LDA": [89.4, 92.1, 88.1]}, "volume_per_formula_unit_A3": {"r²SCAN+rVV10": 31.44, "PBEsol": 31.62, "LDA": 30.77}, "mean_polar_shift_of_Ti_along_a_b_c_A": {"r²SCAN+rVV10": [-0.059, -0.055, 0.045], "PBEsol": [-0.066, -0.06, 0.049], "LDA": [-0.053, -0.05, 0.044]}, "polarisation_of_the_ions'_shifts_by_formal_charges_uC_per_cm2": {"r²SCAN+rVV10": 16.3, "PBEsol": 17.8, "LDA": 15.4}, "as_a_film": {"normal_along_a_b_c": [0.54, -0.01, 0.84], "electrode's_a_c_A": {"r²SCAN+rVV10": [4.747, 3.201], "PBEsol": [4.769, 3.211], "LDA": [4.724, 3.192]}, "strain_of_a_c_that_sets_the_plane_percent": {"r²SCAN+rVV10": [2.35, 4.19], "PBEsol": [2.43, 4.48], "LDA": [2.45, 4.52]}, "mean_stress_in_the_plane_GPa": {"r²SCAN+rVV10": 7.8, "PBEsol": 7.3, "LDA": 8.3}, "energy_over_the_stress-free_cell_meV_per_formula_unit": {"r²SCAN+rVV10": 42.5, "PBEsol": 41.5, "LDA": 46.0}}, "what_explains_them_in_r²SCAN+rVV10": {"by_element": {"Al": {"mean_bond_A": 1.89, "shortest_bond_A": 1.78, "coordination": 5.4, "largest_shift_A": 0.28, "mean_PBEsol_born_charge_along_a_b_c_e": [3.43, 3.47, 3.55]}, "Ti": {"mean_bond_A": 1.933, "shortest_bond_A": 1.75, "coordination": 5.2, "largest_shift_A": 0.46, "mean_PBEsol_born_charge_along_a_b_c_e": [4.92, 4.95, 6.33]}, "O": {"largest_shift_A": 0.29, "mean_PBEsol_born_charge_along_a_b_c_e": [-2.42, -2.44, -3.01]}}, "framework's_bonds": {"ideal": 45, "lost": 0, "new": 0}, "cations_on_the_sites_beside_each_anion_vacancy": ["Al Ti Ti"], "valence_edge": {"over_the_mean_potential_at_the_oxygen_cores_eV": 122.64, "elements'_shares": {"O": 0.97}}, "conduction_edge": {"over_the_mean_potential_at_the_oxygen_cores_eV": 125.18, "elements'_shares": {"Ti": 0.89, "O": 0.09}}}, "changes": {"from": "rutile TiO₂ with 2 Al for Ti and 1 O vacancy in 8 formula units, in the lowest arrangement found, as a (101) film at 0% biaxial strain", "1000 over the static permittivity normal to the film": {"r²SCAN+rVV10": -1.8, "PBEsol": -2.0, "LDA": -1.9, "methods_agree_on_the_sign": "yes"}, "1000 over the mean static permittivity": {"r²SCAN+rVV10": -2.9, "PBEsol": -3.8, "LDA": -2.6, "methods_agree_on_the_sign": "yes"}, "the permittivity between fields of ±1 MV/cm normal to the film": {"r²SCAN+rVV10": 6.7, "PBEsol": 9.7, "LDA": 6.6, "methods_agree_on_the_sign": "yes"}, "the gap, in eV": {"r²SCAN+rVV10": -0.03, "PBEsol": 0.0, "LDA": -0.03, "HSE06": -0.03, "dielectric-dependent hybrid": 0.02, "methods_agree_on_the_sign": "too close to tell"}}, "r²SCAN+rVV10_structure": {"cell_A": [[4.685, 4.724, -0.106], [4.547, -4.557, -0.141], [-4.59, -0.134, -5.75]], "fractional_positions": {"Al": "0.3701 0.8680 0.7349; 0.8735 0.3934 0.7897", "Ti": "0.1029 0.6309 0.2616; 0.3266 0.2547 0.5059; 0.5804 0.1008 0.2022; 0.9798 0.9969 0.9968; 0.7303 0.7514 0.5029; 0.4641 0.4947 0.9914", "O": "0.3736 0.1759 0.7413; 0.3778 0.5644 0.7384; 0.0612 0.7527 0.5072; 0.4518 0.7537 0.5051; 0.1333 0.3198 0.2595; 0.1399 0.9416 0.2631; 0.1860 0.4935 0.9877; 0.8802 0.0793 0.7532; 0.8786 0.6783 0.7589; 0.6073 0.2562 0.5126; 0.6245 0.4265 0.2529; 0.2966 0.9898 0.9800; 0.6870 0.9964 0.9902; 0.6211 0.8229 0.2471; 0.8082 0.5081 0.0173"}}, "notes_on_the_results": {"doubts": ["Since the film keeps the shear of its dopants' order, lengths in its plane differ by up to 1.2% in r²SCAN+rVV10 from those of an unsheared film on that electrode, whose permittivity could differ by tens of percent.", "In r²SCAN+rVV10, PBEsol and the LDA the cell is polar, so its permittivity may be a frozen ferroelectric's, and far from that at room temperature."]}, "run_times": ["a search with the learned potential PET-MAD, 3 runs (12 to 23 atoms): 35 to 105 s each on 16 vCPUs (AMD EPYC, Intel Xeon).", "a search with the learned potential PET-MAD (23 atoms): 110 s on 32 vCPUs (Intel Xeon).", "PBEsol relaxation in VASP, 10 runs (12 to 23 atoms): 138 to 295 s each on 16 vCPUs (AMD EPYC, Intel Xeon).", "PBEsol forces on displaced atoms in VASP, 16 runs (23 atoms): 676 to 1,513 s each on 16 vCPUs (AMD EPYC, Intel Xeon).", "r²SCAN+rVV10 relaxation in VASP, 3 runs (12 to 23 atoms): 706 to 969 s each on 16 vCPUs (AMD EPYC, Intel Xeon).", "PBEsol permittivity and Born charges by perturbation theory in VASP, 3 runs (23 atoms): 1,004 to 1,410 s each on 16 vCPUs (AMD EPYC, Intel Xeon).", "r²SCAN+rVV10 forces on displaced atoms in VASP, 11 runs (23 atoms): 501 to 1,038 s each on 16 vCPUs (AMD EPYC, Intel Xeon).", "r²SCAN+rVV10 relaxation under constant forces in VASP, 2 runs (23 atoms): 990 to 1,408 s each on 16 vCPUs (AMD EPYC).", "r²SCAN+rVV10 levels on a fine mesh in VASP (23 atoms): 431 s on 16 vCPUs (AMD EPYC).", "PBEsol relaxation under constant forces in VASP, 2 runs (23 atoms): 224 to 262 s each on 16 vCPUs (AMD EPYC).", "PBEsol levels on a fine mesh in VASP, 3 runs (23 atoms): 186 to 267 s each on 16 vCPUs (AMD EPYC).", "LDA relaxation in VASP, 3 runs (12 to 23 atoms): 231 to 656 s each on 16 vCPUs (AMD EPYC, Intel Xeon).", "LDA forces on displaced atoms in VASP, 6 runs (23 atoms): 158 to 824 s each on 16 vCPUs (AMD EPYC, Intel Xeon).", "LDA permittivity and Born charges by perturbation theory in VASP (23 atoms): 752 s on 16 vCPUs (Intel Xeon).", "LDA relaxation under constant forces in VASP, 2 runs (23 atoms): 278 to 328 s each on 16 vCPUs (AMD EPYC, Intel Xeon).", "LDA levels on a fine mesh in VASP (23 atoms): 217 s on 16 vCPUs (AMD EPYC).", "HSE06 single point in VASP, 2 runs (23 atoms): 455 to 618 s each on 32 vCPUs (AMD EPYC).", "dielectric-dependent hybrid single point in VASP (23 atoms): 534 s on 32 vCPUs (AMD EPYC)."]}